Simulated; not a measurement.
{"formula": "RbU2O6", "space_group": "Imma", "property": "effective masses", "method": {"name": "r²SCAN+U without spin–orbit coupling or phonons, as the bare bands' conductivity masses, averaged over each edge's carriers at 300 K", "program": "The DFT code and BoltzTraP2 26.3.1"}, "notes": ["A carrier's mass is the harmonic mean over directions.", "The distance to the next band is the least at one k-point, among the states within 0.1 eV of the edge.", "The moments are held in their order, which a real crystal may have lost at 300 K. Another order, even of nearly the same energy, can halve or double a heavy mass.", "Values are capped at 50 mₑ. A heavier mass is only rough, and the interpolation's noise can make it far too light.", "These masses can depend strongly on the U, and with the same U two codes differed by a quarter in one of our tests. Real carriers in such a crystal may hop as small polarons, which are left out.", "In reality an actinide's 5f bands are much changed by spin–orbit coupling and by correlation, which are left out, so the figures for any edge that is made of them are only a rough guide.", "Coordinates of k are in the reciprocal axes of the conventional cell.", "The remaining notes are on the crystal's structure and ground state.", "The ground state's moments on uranium are the spins alone, without the orbital moments that spin–orbit coupling brings. The real moments on uranium, and their order, may be quite different, or they may vanish.", "In our tests on UO₂, CeO₂ and CeF₃, the gap in r²SCAN+U was about 1 to 3 eV too narrow (against the measured gaps in Chen and Kaltsoyannis, J. Phys. Chem. C 126, 11426, 2022; Lukens et al., Chemical Science, 2023; and Itoh et al., Journal of Luminescence, 2009).", "With spin–orbit coupling a gap in r²SCAN+U is usually too narrow, so it needn't be nearer the real one than the gap without.", "r²SCAN+U can choose the wrong magnetic order, or give one to a crystal that really has none.", "With a U, an order of the f orbitals can distort a crystal far more than it really does."], "caution": "Some of these results are doubtful; see the notes after them.", "structure": {"cell": {"a": 7.847, "b": 7.974, "c": 11.218}, "sites": [["Rb", "4e", 0, 0.25, 0.599], ["U", "4a", 0, 0, 0], ["U", "4c", 0.25, 0.25, 0.25], ["O", "4e", 0, 0.25, 0.3201], ["O", "4e", 0, 0.25, 0.9389], ["O", "16j", 0.1882, 0.0563, 0.1219]], "relaxed_in": "r²SCAN+U (U = 1 eV on uranium)", "starting_structure": "a calculated one from the Alexandria database"}, "values": {"electron_mass_mₑ": 30, "electron_masses_by_direction_mₑ": {"along b": 10, "along c": "over 50", "along a": "over 50"}, "electron_density_of_states_mass_mₑ": 23, "effective_density_of_conduction_states_at_300_K_per_cm3": 2.7e+21, "conduction_bottom_at": "zone-boundary point k = (0.5, 0, 0.5)", "distance_to_the_next_conduction_band_of_its_spin_eV": 0.0, "hole_mass_mₑ": "over 50", "hole_masses_by_direction_mₑ": {"along c": "over 50", "along a": "over 50", "along b": "over 50"}, "hole_density_of_states_mass_mₑ": 31, "effective_density_of_valence_states_at_300_K_per_cm3": 4.4e+21, "valence_top_at": "zone-boundary point k = (0.5, 0, 0.5)", "distance_to_the_next_valence_band_of_its_spin_eV": 1.09}, "ground_state": {"method": "r²SCAN+U", "program": "dft", "energy_above_hull_meV_per_atom": 39, "magnetic_order": "antiferromagnetic"}, "notes_on_the_results": {"notes": ["Electrons, whose edge lies at the zone-boundary point k = (0.5, 0, 0.5): 10.3 mₑ along b, 1100 along c and 1700 along a, with a harmonic mean of 30.5. Their density-of-states mass, with all bands and valleys, is 22.5 mₑ. At the edge's own wavevector, the next band of its spin lies 0.12 eV higher. Among the states within 0.1 eV of the edge, that vertical distance falls to zero.", "The valence band comes within 0.02 eV of its top at the zone-boundary point k = (0.5, 0, 0.5) too.", "Holes, whose edge lies at the zone-boundary point k = (0.5, 0, 0.5): 1100 mₑ along c, 1500 along a and 2100 along b, with a harmonic mean of 1400. Their band comes within 0.02 eV of that edge at the zone-boundary point k = (0.5, 0, 0.5), where the gap counts as direct. Their density-of-states mass, with all bands and valleys, is 31.4 mₑ. At the edge's own wavevector, the next band of its spin lies 1.13 eV lower. Among the states within 0.1 eV of the edge, that vertical distance falls to about 1.09 eV.", "The gap of these bands, 1.46 eV, is well under HSE06's, 2.87, so their edges may be other states than the real ones, or have other shapes.", "The remaining notes are on the crystal's structure and ground state.", "The crystal's relaxation began in space group Fd-3m with 18 atoms in the primitive cell, and didn't keep that symmetry."], "on_the_method": {"known_error": "We have no test on magnets or on bands as narrow as its electrons' and holes', whose masses depend strongly on the functional and the U, and whose real carriers often hop as small polarons."}}, "run_times": {"this_property": ["r²SCAN+U single point with band energies, 4 runs (18 atoms, 5×5×5 k-mesh, spin-polarised): from 37 s (bands at 46 k-points) to 3.1 min (bands at 320 k-points) on 16 vCPUs, summing to 6.8 min.", "BoltzTraP2, band interpolation and Boltzmann transport (18 atoms, 12 bands, 170 irreducible k-points): 8 s on 4 vCPUs (AMD EPYC).", "Together these used 1.8 vCPU-hours."]}}